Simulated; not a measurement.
{"formula": "Na2MnSc2S6", "space_group": "C2/m", "property": "refractive index and optical absorption", "method": {"name": "r²SCAN by independent particles, moved to HSE06's gap, without excitons, local fields, phonons or spin–orbit coupling", "program": "dft", "known_error": "We have no test on magnets, and in our tests on 54 other crystals with direct gaps over 1.2 eV, it missed the refractive index measured below the gap by 3% on average."}, "notes": ["In a magnet one shift for all transitions is crude, and those within an ion's own shell, which colour many such crystals, are missing.", "The onsets share the error of HSE06's gap. In our tests on 44 magnetic insulators of 3d metals, HSE06 missed the measured gap, mostly an edge of absorption, by 0.7 eV on average, and was usually too wide.", "The remaining notes are on the crystal's structure and ground state.", "r²SCAN can choose the wrong magnetic order, or give one to a crystal that really has none."], "caution": "The crystal's structure or ground state is in some doubt; see the notes after the results.", "values": {"refractive_index_at_long_wavelengths": 2.75, "electronic_permittivity": 7.54, "refractive_index_at_589_nm": 3.1, "refractive_index_at_589_nm_by_polarisation": {"nearly perpendicular to the ab plane": 2.65, "at 7° from a": 3.24, "along b": 3.37}, "birefringence_at_long_wavelengths": 0.441, "birefringence_at_589_nm": 0.717, "abbe_number": null, "onset_of_direct_absorption_at_1_per_μm_eV": 1.31, "onset_above_band_gap_eV": 0.27, "onset_of_direct_absorption_at_10_per_μm_eV": 2.16, "direct_absorption_at_589_nm_per_μm": 7.3, "efficiency_of_an_ideal_solar_cell_0.5_μm_thick_by_direct_absorption_percent": 24.4}, "structure": {"cell": {"a": 6.318, "b": 10.837, "c": 7.008, "beta": 107.54}, "sites": [["Na", "4g", 0, 0.1689, 0], ["Mn", "2c", 0, 0, 0.5], ["Sc", "4h", 0, 0.333, 0.5], ["S", "4i", 0.2402, 0, 0.2941], ["S", "8j", 0.2262, 0.156, 0.7077]], "relaxed_in": "r²SCAN", "starting_structure": "a calculated one from the Alexandria database"}, "ground_state": {"method": "r²SCAN", "program": "dft", "energy_above_hull_meV_per_atom": 56, "magnetic_order": "ferromagnetic", "kind_of_order_is_decided_in_this_method": false}, "notes_on_the_results": {"notes": ["Every transition is moved up by 0.31 eV, which makes the least direct gap 1.29 eV, as in HSE06. The band gap in HSE06 is 1.04 eV, and without phonons nothing is absorbed between the two.", "The transition across r²SCAN's least direct gap, at Γ, is weak: its Kane energy 2|p|²/m is 0.26 eV, as a mean over polarisations. The first transition at that point whose mean Kane energy is 1 eV or more lies 0.85 eV higher.", "Some polarisation reaches 1 per μm at 1.29 eV, and at 1.49 eV all of them do, a spread of 0.19 eV. The first polarisation lies nearly perpendicular to the bc plane and the last at 6° from c, 78° apart.", "Up to 8 eV, the mean ε₂, smoothed by 0.1 eV, has peaks of 5.7 at 2.4 eV, 6.0 at 3.9 eV and 6.9 at 5.4 eV.", "Light of 589 nm lies above the direct gap, so the index there is the real part of a complex one, which we haven't tested and which can change fast with the wavelength. The mean index doesn't rise from 656 nm to 486, where it is 2.93 and 2.78, so it has no Abbe number.", "Sunlight (AM1.5G) offers 46.1 mA/cm² above the band gap of 1.04 eV, of which a film 500 nm thick on a mirror, with no reflection at its front, absorbs 35.6 by direct transitions. With only the radiative loss of a perfect absorber with that gap, a film's efficiency would be 24.4%.", "The remaining notes are on the crystal's structure and ground state.", "The magnetic order is undecided, since the lowest states are too close to rank with confidence.", "The gap depends on the order: in r²SCAN and on the same k-points, another state, with opposed spins and no net moment, has a gap that is 0.10 eV wider.", "Without a U, the gap in r²SCAN of a compound with moments on an open d shell can be several times too narrow."]}, "run_times": {"this_property": ["HSE06 single point with band energies, 2 runs (11 atoms, 36 k-points, bands at 4 k-points, spin-polarised): 28 to 38 s each on 16 vCPUs (Intel Xeon).", "PBEsol+U single point, 6 runs (11 atoms, 18 k-points, spin-polarised): 8 to 11 s each on 4 vCPUs (Intel Xeon), summing to 56 s.", "PBEsol+U search for the lowest filling of the orbitals (11 atoms, 18 k-points, spin-polarised, light settings): 8 s on 4 vCPUs (Intel Xeon).", "r²SCAN single point with independent-particle optics (11 atoms, 192 k-points, 106 bands, k·p interpolation between the k-points, spin-polarised): 67 s on 16 vCPUs (Intel Xeon).", "r²SCAN single point with independent-particle optics (11 atoms, 192 k-points, 1 k-point for the optics, 32 empty bands, spin-polarised): 36 s on 16 vCPUs (Intel Xeon).", "Together these used 49 vCPU-minutes."]}}